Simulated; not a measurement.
{"formula": "Rb4Tc6S13", "space_group": "C2/c", "property": "effective masses", "method": {"name": "r²SCAN without spin–orbit coupling or phonons, as the bare bands' conductivity masses, averaged over each edge's carriers at 300 K", "program": "The DFT code and BoltzTraP2 26.3.1"}, "notes": ["A carrier's mass is the harmonic mean over directions.", "The distance to the next band is the least at one k-point, among the states within 0.1 eV of the edge.", "A density-of-states mass gives the effective density of states at 300 K, and can lie under the conductivity mass where a band isn't parabolic.", "Values are capped at 50 mₑ. A heavier mass is only rough, and the interpolation's noise can make it far too light.", "Coordinates of k are in the reciprocal axes of the conventional cell.", "The remaining notes are on the crystal's structure and ground state.", "The gap in r²SCAN is typically 20 to 30% too narrow, by our tests."], "caution": "Some of these results are doubtful; see the notes after them.", "values": {"electron_mass_mₑ": "over 50", "electron_masses_by_direction_mₑ": {"at 9° from [101]": "over 50", "at 11° from [10−1]": "over 50", "along b": "over 50"}, "electron_density_of_states_mass_mₑ": 22, "effective_density_of_conduction_states_at_300_K_per_cm3": 2.5e+21, "conduction_bottom_at": "zone-boundary point k = (0, 1, 0)", "distance_to_the_next_conduction_band_eV": 0.0, "hole_mass_mₑ": 2.4, "hole_masses_by_direction_mₑ": {"at 7° from [10−1]": 1.1, "at 25° from the normal to the bc plane": 6.2, "along b": 6.7}, "hole_density_of_states_mass_mₑ": 2.9, "effective_density_of_valence_states_at_300_K_per_cm3": 1.3e+20, "valence_top_at": "Γ", "distance_to_the_next_valence_band_eV": 0.06}, "structure": {"cell": {"a": 9.772, "b": 16.83, "c": 14.064, "beta": 99.21}, "sites": [["Rb", "8f", 0.2314, 0.0301, 0.3395], ["Rb", "8f", 0.2354, 0.359, 0.3815], ["Tc", "8f", 0.1229, 0.2217, 0.0753], ["Tc", "8f", 0.1366, 0.2112, 0.8924], ["Tc", "8f", 0.1682, 0.348, 0.9805], ["S", "4e", 0, 0.8545, 0.25], ["S", "8f", 0.0489, 0.1906, 0.3218], ["S", "8f", 0.0492, 0.28, 0.5473], ["S", "8f", 0.064, 0.484, 0.9493], ["S", "8f", 0.1003, 0.0981, 0.9899], ["S", "8f", 0.1567, 0.3488, 0.1483], ["S", "8f", 0.1871, 0.3314, 0.8147]], "relaxed_in": "r²SCAN", "starting_structure": "a calculated one from the Materials Project"}, "ground_state": {"method": "r²SCAN", "program": "dft", "energy_above_hull_meV_per_atom": 0, "magnetic_order": "none"}, "notes_on_the_results": {"notes": ["Electrons, whose edge lies at the zone-boundary point k = (0, 1, 0): 210 mₑ at 9° from [101], 240 at 11° from [10−1] and 500 along b, with a harmonic mean of 280. Their density-of-states mass, with all bands and valleys, is 21.6 mₑ. At the edge's own wavevector, the next band lies 0.01 eV higher. Among the states within 0.1 eV of the edge, that vertical distance falls to zero."], "on_the_method": {"known_error": "We have no test on bands as narrow as its electrons', whose masses depend strongly on the functional, and whose real carriers often hop as small polarons, while in our tests the holes' masses of nine semiconductors were 13% off HSE06's."}}, "run_times": {"this_property": ["r²SCAN single point with band energies, 7 runs (46 atoms, 12 k-points): from 13 s (bands at 1 k-point) to 3.1 min (bands at 320 k-points) on 16 vCPUs (AMD EPYC), summing to 12 min.", "BoltzTraP2, band interpolation and Boltzmann transport (46 atoms, 15 bands, 434 irreducible k-points): 12 s on 4 vCPUs (AMD EPYC).", "Together these used 3.3 vCPU-hours."]}}